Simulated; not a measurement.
{"formula": "YAgZn17", "space_group": "R3m", "property": "optical response and colour of a metal", "method": {"name": "r²SCAN", "program": "dft", "known_error": "In our tests on 21 metals, its reflectance near 633 nm missed the measured one by 4 percentage points in the median, but by 19 to 28 in copper, TiN and AuAl₂, and in an earlier test by 38 in VN."}, "notes": ["The spectrum is that of independent particles, without local fields or spin–orbit coupling. The free electrons' damping isn't calculated, but taken as 0.1 eV. The transitions between bands are smeared by 0.1 eV, and their lifetimes, which would smooth peaks and dips, are left out.", "A reflectance is a flat surface's at normal incidence, and the colour is that of its mirror reflection in daylight. They and ε are means over polarisations. The film is free-standing and has that mean ε, and the sunlight is AM1.5G. The sphere is far smaller than the wavelength, and a value for a range is a mean over photon energy. The dip is the lowest clear local minimum from 390 to 750 nm, and its place is only rough.", "The lowest plasmon is taken as the first energy at which ε₁ rises through zero with an ε₂ under 2, or under 5 if that zero is sharp. The strongest peak of energy loss can lie far higher. Over 8 eV ε₁ often grazes zero, so the plasmon can be many eV wide, and another zero could have counted. Its energy hasn't been tested against measurement."], "structure": {"cell": {"a": 8.795, "c": 13.113}, "sites": [["Y", "3a", 0, 0, 0.0002], ["Ag", "3a", 0, 0, 0.2536], ["Zn", "3a", 0, 0, 0.565], ["Zn", "3a", 0, 0, 0.763], ["Zn", "9b", 0.1655, 0.8345, 0.1523], ["Zn", "9b", 0.168, 0.832, 0.8416], ["Zn", "9b", 0.1695, 0.8305, 0.5047], ["Zn", "18c", 0.03, 0.3528, 0.3333]], "relaxed_in": "r²SCAN", "starting_structure": "a calculated one from the Alexandria database"}, "values": {"unscreened_plasma_energy_of_free_electrons_eV": 3.94, "least_unscreened_plasma_energy_over_polarisations_eV": 3.7, "polarisation_of_plasmon_and_onset": "along c", "lowest_plasmon_eV": 12.05, "interband_onset_eV": null, "reflectance_percent": {"450 nm": 72, "550 nm": 69, "633 nm": 67, "650 nm": 68}, "permittivity_at_633_nm": {"ε1": -11, "ε2": 31}, "dip_in_reflectance": {"wavelength_nm": 610, "reflectance_percent": 67}, "interband_ε2": {"0.5 eV": 133, "0.75 eV": 115, "1 eV": 73, "1.25 eV": 46, "1.5 eV": 41, "2 eV": 31, "3 eV": 15, "5 eV": 4.0}, "plasmonic_quality_−ε1/ε2_at_633_nm": 0.36, "colour_CIELAB": {"L*": 86, "a*": 0, "b*": -3, "C*": 3}, "sunlight_absorbed_by_an_opaque_piece_percent": 27, "daylight_through_a_10_nm_film_percent": 12, "width_of_hyperbolic_range_eV": 0.0, "absorption_of_a_small_sphere_in_water_um2_per_um3": {"400 to 700 nm": 8.9, "700 to 1350 nm": 2.9}, "mean_interband_ε2_from_800_to_2500_nm": 77}, "ground_state": {"method": "r²SCAN", "program": "dft", "energy_above_hull_meV_per_atom": 34, "magnetic_order": "none"}, "notes_on_the_results": {"notes": ["The free electrons' plasma energy is 3.94 eV (3.7 across c and 4.4 along c). The plasmon is given for light polarised along c, where the crystal conducts best. With the transitions between bands, the lowest plasmon lies at 12.05 eV, where that polarisation's ε₁ rises through zero and ε₂, with the free electrons' part, is 0.84.", "For light polarised along c, the ε₂ of the transitions between bands is already over 1 at 0.3 eV, the lowest energy that is looked at, so no onset is given. A clear window, in which it stays under 1 just above the plasmon, is looked for only where the plasmon lies under 5 eV.", "The absorption of a small sphere of it in water has no strong, clear peak between 0.5 and 5 eV, but rises to 85 μm² per μm³ by 5 eV. The sphere's plasmon needs ε₁ near −3.5 and a small ε₂.", "From 0.59 eV to 0.66 eV, ε₁ is negative for one polarisation and positive for another. But to count as hyperbolic it has to be larger in size than ε₂ in both, and no such range is 0.05 eV wide. Within that stretch it comes nearest at 0.64 eV, where ε is 1.8 + 121i across c and −33 + 138i along c."]}, "run_times": {"this_property": ["r²SCAN single point with independent-particle optics (19 atoms, 200 k-points, 212 bands, k·p interpolation between the k-points): 7.2 min on 4 vCPUs (Intel Xeon)."]}}